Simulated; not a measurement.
{"formula": "CaFe4(PO4)4", "space_group": "P1", "property": "relaxed structure and formation energy", "method": {"name": "r²SCAN+U (U = 2.5 eV on Fe)", "program": "dft", "known_error": "On oxides and halides with a U in our tests, it missed measured formation enthalpies by 0.03 eV per atom and volumes by 1% on average. Its competing phases and elements may have used any of our builds. Put on one zero, their energies agreed within 0.13 meV per atom in nine of ten, but about one magnetic run in fifty ended in another state."}, "notes": ["The hull is built from a list of measured and predicted phases of these elements, in the same method. Most of those were relaxed by a learned potential and then loosely by DFT, which in a few left the potential's cell as it was.", "The energies of the metals with a U, and of O₂, F₂ and Cl₂, each have a shift that is fitted to measured formation enthalpies.", "A label such as Fe1 counts that element's sites, in the structure's order.", "The formation energy is relative to fcc Ca, Fe's fitted energy, black P (measured enthalpies usually start from red P or else from white P, which lies higher) and O₂'s fitted energy.", "In our tests on oxides, the gap in r²SCAN with a U missed measured ones by 0.5 eV on average, and was about as often too wide as too narrow.", "r²SCAN+U can choose the wrong magnetic order, or give one to a crystal that really has none."], "caution": "Some of these results are doubtful; see the notes after them.", "values": {"formation_energy_eV_per_atom": -2.304, "energy_above_hull_meV_per_atom": 74, "band_gap_eV": 1.21, "gap_is_direct": false, "least_direct_gap_eV": 1.23, "density_g_per_cm3": 2.78, "volume_Å3_per_atom": 15.35, "magnetic_order": "ferrimagnetic", "kind_of_order_is_decided_in_this_method": true, "net_moment_μB_per_formula_unit": 0.0, "dimensions_of_bonding": 3, "is_polar": true, "nearest_neighbours_Å": {"P–O": 1.51, "Fe–O": 1.85, "Ca–O": 2.3}, "neighbours": {"Ca": "6 O at 2.30 to 2.42 Å", "Fe1": "4 O (1 at 1.93, 1 at 1.98 and 2 at 2.09 Å) [FeO₄, with angles of 83 to 137°]", "Fe2 and Fe3": "4 O at 1.85 to 1.88 Å [FeO₄ tetrahedron, angles 105 to 118°]", "Fe4": "5 O (4 at 1.93 to 2.10 and 1 at 2.52 Å) [distorted FeO₅ square pyramid]", "P1, P2, P3 and P4": "4 O at 1.51 to 1.57 Å", "O1, O4, O7, O9, O14 and O15": "1 P at 1.53 to 1.57 Å, 1 Fe at 1.98 to 2.10 Å and 1 Ca at 2.30 to 2.42 Å", "O2, O5, O6, O8, O10, O11, O12, O13 and O16": "1 P at 1.51 to 1.54 Å and 1 Fe at 1.85 to 1.93 Å (P–O–Fe 128 to 176°)", "O3": "1 P at 1.53 Å and 2 Fe at 1.93 and 2.52 Å"}, "shortest_distances_of_other_pairs_Å": {"Ca–Fe": 3.4, "Fe–Fe": 3.86}, "lowest_mixture_of_other_formulas": [{"formula": "Fe7(PO4)6", "space_group": "P-1", "share_of_atoms": 0.699, "formation_energy_eV_per_atom": -2.199, "structure_is_from": "the Materials Project"}, {"formula": "Ca9Fe(PO4)7", "space_group": "R3c", "share_of_atoms": 0.2, "formation_energy_eV_per_atom": -3.115, "structure_is_from": "the Materials Project"}, {"formula": "Fe3(PO4)2", "space_group": "P2_1/c", "share_of_atoms": 0.101, "formation_energy_eV_per_atom": -2.156, "structure_is_from": "the Materials Project"}], "energy_above_that_mixture_meV_per_atom": 74}, "structure": {"cell": {"a": 5.371, "b": 8.455, "c": 8.719, "alpha": 93.58, "beta": 93.69, "gamma": 102.97}, "sites": [["Ca", "1a", -0.0054, -0.0029, -0.0012], ["Fe", "1a", 0.2915, 0.6819, 0.0133], ["Fe", "1a", 0.3842, 0.2408, 0.4971], ["Fe", "1a", 0.7477, 0.7901, 0.5145], ["Fe", "1a", 0.7084, 0.3201, 0.0139], ["P", "1a", 0.1943, 0.3231, 0.1717], ["P", "1a", 0.2482, 0.852, 0.3388], ["P", "1a", 0.7403, 0.6687, 0.8386], ["P", "1a", 0.884, 0.1785, 0.6746], ["O", "1a", 0.0284, 0.7482, 0.8577], ["O", "1a", 0.1674, 0.2538, 0.6548], ["O", "1a", 0.1601, 0.4764, 0.0969], ["O", "1a", 0.1737, 0.8458, 0.1658], ["O", "1a", 0.3004, 0.0281, 0.4086], ["O", "1a", 0.325, 0.3682, 0.3361], ["O", "1a", 0.3512, 0.2256, 0.0761], ["O", "1a", 0.4889, 0.7829, 0.3579], ["O", "1a", 0.6107, 0.7915, 0.9272], ["O", "1a", 0.6435, 0.6485, 0.6661], ["O", "1a", 0.7182, 0.2749, 0.5876], ["O", "1a", 0.6636, 0.5065, 0.9074], ["O", "1a", 0.8209, 0.9992, 0.6102], ["O", "1a", 0.8423, 0.1802, 0.846], ["O", "1a", 0.922, 0.2115, 0.1684], ["O", "1a", 1.0317, 0.7477, 0.4204]], "relaxed_in": "r²SCAN+U (U = 2.5 eV on Fe)", "before_relaxation": {"source": "a calculated one from the Alexandria database", "space_group": "P1", "cell": {"a": 5.508, "b": 8.678, "c": 8.886, "alpha": 92.16, "beta": 93.25, "gamma": 103.41}, "sites": [["Ca", "1a", 0, 0, 0], ["Fe", "1a", 0.2928, 0.6907, 0.0196], ["Fe", "1a", 0.3454, 0.2289, 0.4921], ["Fe", "1a", 0.7061, 0.7909, 0.5204], ["Fe", "1a", 0.7145, 0.3145, 0.0075], ["P", "1a", 0.2023, 0.322, 0.1621], ["P", "1a", 0.2089, 0.8479, 0.3434], ["P", "1a", 0.7569, 0.6754, 0.851], ["P", "1a", 0.8438, 0.1722, 0.6691], ["O", "1a", 0.039, 0.7611, 0.865], ["O", "1a", 0.1148, 0.254, 0.6351], ["O", "1a", 0.1803, 0.4776, 0.0931], ["O", "1a", 0.1812, 0.8509, 0.1696], ["O", "1a", 0.2689, 0.019, 0.4133], ["O", "1a", 0.3237, 0.3551, 0.3258], ["O", "1a", 0.3541, 0.2271, 0.0665], ["O", "1a", 0.4208, 0.7648, 0.386], ["O", "1a", 0.6253, 0.7898, 0.9414], ["O", "1a", 0.6549, 0.6576, 0.6828], ["O", "1a", 0.6628, 0.2642, 0.5963], ["O", "1a", 0.6978, 0.5132, 0.9177], ["O", "1a", 0.7834, 0.9989, 0.6035], ["O", "1a", 0.8247, 0.169, 0.8415], ["O", "1a", 0.931, 0.2129, 0.1574], ["O", "1a", 0.9626, 0.7532, 0.4027]]}}, "notes_on_the_results": {"notes": ["DFT reaches this structure both by itself and after a learned potential has taken the relaxation's first steps. No distortion of lower symmetry was looked for, except any that an order of spins or orbitals brings, so the crystal may be unstable against one.", "The crystal's relaxation moved far from the starting structure.", "Through its 6 O, Ca shares edges with 2 Fe and 2 P, and corners with 2 Fe and 2 P. Through its 4 O, Fe1 shares an edge with 1 Ca, and corners with 1 Ca, 1 Fe (Fe–O–Fe 119°) and 4 P. Through their 4 O, Fe2 and Fe3 each share corners with 4 P. Through its 5 O, Fe4 shares edges with 1 Ca and 1 P, and corners with 1 Ca, 1 Fe (Fe–O–Fe 119°) and 3 P. Through its 4 O, P1 shares edges with 1 Ca and 1 Fe, and corners with 3 Fe. Through their 4 O, P2 and P4 each share corners with 1 Ca and 4 Fe. Through its 4 O, P3 shares an edge with 1 Ca, and corners with 4 Fe.", "No other structure of this formula was found to lie lower.", "Its opposed Fe moments are equal, as in an antiferromagnet, and it counts as ferrimagnetic only because no symmetry relates their sites.", "Occupations of the d shells' natural orbitals, out of 1 for each spin, with U = 2.5 eV on Fe: Fe1, majority 1.00 × 3, 0.99, 0.98 and minority 0.99, 0.09, 0.07, 0.05, 0.04; Fe2, majority 0.99 × 5 and minority 0.21, 0.18, 0.16, 0.12, 0.11; Fe3, majority 0.99 × 5 and minority 0.20, 0.19, 0.18, 0.12, 0.11; Fe4, majority 1.00 × 3, 0.99 × 2 and minority 0.98, 0.11, 0.05, 0.04 × 2.", "The electrons with a U may settle in several states, and this is the lowest that a search found in this cell.", "The band gap is indirect, from the zone-boundary point k = (0, 0, 0.5) to the zone-boundary point k = (−0.5, 0.5, 0.5). Both edges of the gap belong to the spin of the positive moments. The least direct gap within one spin lies at the zone-boundary point k = (0.5, −0.5, 0). Here k is in the reciprocal axes of the conventional cell."]}, "run_times": {"relaxation_and_ground_state": ["The learned potential PET-OMat, first guess at the structure, which DFT may not use (25 atoms): 16 s on 4 vCPUs (Intel Xeon).", "r²SCAN+U single point, 51 runs: from 12 s (25 atoms, 16 k-points, spin-polarised, light settings) to 2.4 min (50 atoms, 56 k-points, spin-polarised) on 16 vCPUs (AMD EPYC), summing to 26 min.", "r²SCAN+U search for the lowest filling of the orbitals, 3 runs (25 atoms, spin-polarised, light settings): from 65 s (8 k-points) to 7.9 min (6 k-points) on 4 vCPUs (AMD EPYC), summing to 14 min.", "r²SCAN+U relaxation, 2 runs (25 atoms, spin-polarised): 40 s (16 k-points, 8 steps) and 48 s (24 k-points, 9 steps) on 16 vCPUs (AMD EPYC).", "r²SCAN+U single point with band energies, 2 runs (25 atoms, 112 k-points, spin-polarised): 1.7 min (bands at 51 k-points) and 1.9 min (bands at 105 k-points) on 16 vCPUs (AMD EPYC).", "Together these used 9.2 vCPU-hours."]}}